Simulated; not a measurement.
{"formula": "SrPd2Ga5", "space_group": "Immm", "property": "Bader charges", "method": {"name": "r²SCAN, with Bader's analysis of the density", "program": "our DFT code", "known_error": "In our tests on over 100 crystals, our DFT code's and VASP's mean charges of an element differed by 0.01 e in the median, and by about 0.3 e at most, in perchlorates, where our DFT code's match a calculation with all the electrons."}, "notes": ["Sites are numbered by element in the order of the structure's list, and are given only where an element's atoms differ by 0.05 e or more.", "A Bader charge is not an oxidation state: in a salt it's usually smaller, and in an alloy it also counts how the atoms share the space.", "Our own script averages the atoms' charges, and gives any maximum of the density on a bond between two like atoms of a non-metal or metalloid to those atoms.", "Electrons between the atoms, as in an electride, count as an atom's unless the density has a maximum there."], "values": {"mean_charges_e": {"Sr": 1.4, "Pd": -1.0, "Ga": 0.12}, "charges_of_unlike_sites_e": {"Ga1": 0.17, "Ga2": 0.11}, "mean_basin_volumes_Å3": {"Sr": 19.0, "Pd": 21.6, "Ga": 17.6}}, "structure": {"cell": {"a": 4.122, "b": 7.212, "c": 10.105}, "sites": [["Sr", "2a", 0, 0, 0], ["Pd", "4j", 0.5, 0, 0.2617], ["Ga", "2d", 0.5, 0, 0.5], ["Ga", "8l", 0, 0.1911, 0.354]], "relaxed_in": "r²SCAN", "starting_structure": "a calculated one from the Alexandria database"}, "ground_state": {"method": "r²SCAN", "program": "our DFT code", "energy_above_hull_meV_per_atom": 37, "magnetic_order": "none"}, "run_times": {"this_property": ["Our DFT code, r²SCAN single point with Bader charges (8 atoms, 576 k-points): 31 s on 4 vCPUs (AMD EPYC)."]}}